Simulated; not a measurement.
{"formula": "Ca3ZnCoO6", "space_group": "C2/c", "property": "infrared spectrum", "method": {"name": "r²SCAN+U (U = 2.3 eV on Co), from the harmonic vibrations at Γ and the Born charges, with those charges from Berry phases, and with the electronic permittivity in HSE06", "program": "dft", "known_error": "In our tests of r²SCAN on 200 measured infrared and Raman lines of 41 crystals, half of the frequencies were within 1.6% and nine in ten within 7%, soft ones worst, but no intensity was compared with a measurement; none of those tests was on a magnet."}, "notes": ["In our tests HSE06's electronic permittivity was 5% below the measured one in MnO, and 7 to 25% below PBEsol+U's in four oxides.", "By symmetry, the optical modes are 14Ag + 16Bg, seen in Raman spectra alone; and 16Au + 17Bu, seen in infrared spectra alone.", "Only a few kinds of bond are examined in naming a mode's motion, so it may also stretch others.", "The lines are at their harmonic, transverse frequencies. Stability away from Γ wasn't calculated. Intensities are areas, averaged over directions and for a mole of the formula as it's written. A relative one has the largest as 100, and is null where symmetry forbids the line. Brackets give the direction of the field that is absorbed. Only the main shares of the kinetic energy are given.", "The remaining notes are on the crystal's structure and ground state.", "The crystal's structure is within 0.1 Å of space group R-3c.", "In our tests on oxides, the gap in r²SCAN with a U missed measured ones by 0.5 eV on average, and was about as often too wide as too narrow.", "r²SCAN+U can choose the wrong magnetic order, or give one to a crystal that really has none.", "With a U, an order of the d orbitals can distort a crystal far more than it really does."], "caution": "Some of these results are doubtful; see the notes after them.", "values": {"infrared_active_lines": 33, "strongest_line_cm-1": 529, "its_intensity_km_per_mol": 1131, "total_intensity_km_per_mol": 7824, "highest_polar_longitudinal_frequency_cm-1": 680, "lines": [{"frequency_cm-1": 113, "symmetry": "Bg", "relative_intensity": null, "raman_active": true, "kinetic_energy": "Zn 85%"}, {"frequency_cm-1": 114, "symmetry": "Ag", "relative_intensity": null, "raman_active": true, "kinetic_energy": "Zn 86%"}, {"frequency_cm-1": 146, "symmetry": "Au (∥ b)", "relative_intensity": 3, "raman_active": false, "kinetic_energy": "Zn 74%"}, {"frequency_cm-1": 154, "symmetry": "Bu (⊥ b)", "relative_intensity": 3, "raman_active": false, "kinetic_energy": "Zn 73%"}, {"frequency_cm-1": 171, "symmetry": "Bg", "relative_intensity": null, "raman_active": true, "kinetic_energy": "Ca 71%, Zn 22%"}, {"frequency_cm-1": 173, "symmetry": "Bu (⊥ b)", "relative_intensity": 3, "raman_active": false, "kinetic_energy": "Ca 72%"}, {"frequency_cm-1": 175, "symmetry": "Ag", "relative_intensity": null, "raman_active": true, "kinetic_energy": "Ca 98%"}, {"frequency_cm-1": 177, "symmetry": "Au (∥ b)", "relative_intensity": 3, "raman_active": false, "kinetic_energy": "Ca 88%"}, {"frequency_cm-1": 181, "symmetry": "Bu (⊥ b)", "relative_intensity": 5, "raman_active": false, "kinetic_energy": "Ca 73%"}, {"frequency_cm-1": 185, "symmetry": "Ag", "relative_intensity": null, "raman_active": true, "kinetic_energy": "Ca 72%, O 27%"}, {"frequency_cm-1": 189, "symmetry": "Bg", "relative_intensity": null, "raman_active": true, "kinetic_energy": "Ca 78%, O 20%"}, {"frequency_cm-1": 195, "symmetry": "Bu (⊥ b)", "relative_intensity": 0, "raman_active": false, "kinetic_energy": "Ca 60%, Zn 25%"}, {"frequency_cm-1": 201, "symmetry": "Bu (⊥ b)", "relative_intensity": 0, "raman_active": false, "kinetic_energy": "Co 37%, O 35%, Ca 24%", "motion": "shifts CoO₆ groups"}, {"frequency_cm-1": 204, "symmetry": "Bg", "relative_intensity": null, "raman_active": true, "kinetic_energy": "O 80%, Ca 20%", "motion": "turns CoO₆ groups"}, {"frequency_cm-1": 205, "symmetry": "Au (∥ b)", "relative_intensity": 0, "raman_active": false, "kinetic_energy": "Co 43%, O 39%, Ca 16%", "motion": "shifts CoO₆ groups"}, {"frequency_cm-1": 209, "symmetry": "Ag", "relative_intensity": null, "raman_active": true, "kinetic_energy": "O 68%, Ca 32%", "motion": "turns CoO₆ groups"}, {"frequency_cm-1": 218, "symmetry": "Bg", "relative_intensity": null, "raman_active": true, "kinetic_energy": "O 87%", "motion": "turns CoO₆ groups"}, {"frequency_cm-1": 222, "symmetry": "Bg", "relative_intensity": null, "raman_active": true, "kinetic_energy": "Zn 46%, Ca 44%"}, {"frequency_cm-1": 232, "symmetry": "Au (∥ b)", "relative_intensity": 1, "raman_active": false, "kinetic_energy": "Ca 61%, Co 21%, O 18%"}, {"frequency_cm-1": 237, "symmetry": "Ag", "relative_intensity": null, "raman_active": true, "kinetic_energy": "Ca 89%"}, {"frequency_cm-1": 242, "symmetry": "Bg", "relative_intensity": null, "raman_active": true, "kinetic_energy": "Ca 91%"}, {"frequency_cm-1": 242, "symmetry": "Au (∥ b)", "relative_intensity": 61, "raman_active": false, "kinetic_energy": "Ca 65%, O 20%"}, {"frequency_cm-1": 243, "symmetry": "Bu (⊥ b)", "relative_intensity": 58, "raman_active": false, "kinetic_energy": "Ca 68%, O 18%"}, {"frequency_cm-1": 243, "symmetry": "Ag", "relative_intensity": null, "raman_active": true, "kinetic_energy": "O 99%", "motion": "turns CoO₆ groups"}, {"frequency_cm-1": 250, "symmetry": "Ag", "relative_intensity": null, "raman_active": true, "kinetic_energy": "O 83%", "motion": "turns CoO₆ groups"}, {"frequency_cm-1": 258, "symmetry": "Bg", "relative_intensity": null, "raman_active": true, "kinetic_energy": "O 62%, Ca 26%", "motion": "turns CoO₆ groups"}, {"frequency_cm-1": 274, "symmetry": "Bg", "relative_intensity": null, "raman_active": true, "kinetic_energy": "Ca 75%, O 25%"}, {"frequency_cm-1": 276, "symmetry": "Bu (⊥ b)", "relative_intensity": 7, "raman_active": false, "kinetic_energy": "O 72%, Ca 27%", "motion": "bends CoO₆ groups"}, {"frequency_cm-1": 280, "symmetry": "Au (∥ b)", "relative_intensity": 38, "raman_active": false, "kinetic_energy": "Ca 77%, O 18%"}, {"frequency_cm-1": 284, "symmetry": "Bu (⊥ b)", "relative_intensity": 64, "raman_active": false, "kinetic_energy": "Ca 57%, O 31%"}, {"frequency_cm-1": 284, "symmetry": "Au (∥ b)", "relative_intensity": 2, "raman_active": false, "kinetic_energy": "Ca 40%, O 33%, Co 27%"}, {"frequency_cm-1": 286, "symmetry": "Ag", "relative_intensity": null, "raman_active": true, "kinetic_energy": "Ca 87%"}, {"frequency_cm-1": 288, "symmetry": "Bu (⊥ b)", "relative_intensity": 95, "raman_active": false, "kinetic_energy": "O 35%, Ca 29%, Zn 25%"}, {"frequency_cm-1": 303, "symmetry": "Bg", "relative_intensity": null, "raman_active": true, "kinetic_energy": "Ca 80%, Zn 16%"}, {"frequency_cm-1": 316, "symmetry": "Au (∥ b)", "relative_intensity": 0, "raman_active": false, "kinetic_energy": "O 95%", "motion": "bends CoO₆ groups"}, {"frequency_cm-1": 325, "symmetry": "Au (∥ b)", "relative_intensity": 0, "raman_active": false, "kinetic_energy": "O 92%", "motion": "bends CoO₆ groups"}, {"frequency_cm-1": 340, "symmetry": "Bu (⊥ b)", "relative_intensity": 1, "raman_active": false, "kinetic_energy": "O 98%", "motion": "bends CoO₆ groups"}, {"frequency_cm-1": 395, "symmetry": "Ag", "relative_intensity": null, "raman_active": true, "kinetic_energy": "O 99%", "motion": "bends CoO₆ groups"}, {"frequency_cm-1": 395, "symmetry": "Bu (⊥ b)", "relative_intensity": 0, "raman_active": false, "kinetic_energy": "O 92%", "motion": "bends CoO₆ groups"}, {"frequency_cm-1": 403, "symmetry": "Bg", "relative_intensity": null, "raman_active": true, "kinetic_energy": "O 99%", "motion": "bends CoO₆ groups"}, {"frequency_cm-1": 403, "symmetry": "Au (∥ b)", "relative_intensity": 0, "raman_active": false, "kinetic_energy": "O 99%", "motion": "bends CoO₆ groups"}, {"frequency_cm-1": 410, "symmetry": "Au (∥ b)", "relative_intensity": 4, "raman_active": false, "kinetic_energy": "O 73%, Co 24%", "motion": "bends CoO₆ groups"}, {"frequency_cm-1": 412, "symmetry": "Bu (⊥ b)", "relative_intensity": 4, "raman_active": false, "kinetic_energy": "O 79%, Co 18%", "motion": "bends CoO₆ groups"}, {"frequency_cm-1": 433, "symmetry": "Bg", "relative_intensity": null, "raman_active": true, "kinetic_energy": "O 95%", "motion": "bends CoO₆ groups"}, {"frequency_cm-1": 445, "symmetry": "Ag", "relative_intensity": null, "raman_active": true, "kinetic_energy": "O 99%", "motion": "bends CoO₆ groups"}, {"frequency_cm-1": 446, "symmetry": "Bg", "relative_intensity": null, "raman_active": true, "kinetic_energy": "O 99%", "motion": "bends CoO₆ groups"}, {"frequency_cm-1": 450, "symmetry": "Bu (⊥ b)", "relative_intensity": 27, "raman_active": false, "kinetic_energy": "O 75%, Co 25%", "motion": "bends CoO₆ groups"}, {"frequency_cm-1": 453, "symmetry": "Au (∥ b)", "relative_intensity": 21, "raman_active": false, "kinetic_energy": "O 75%, Co 24%", "motion": "bends CoO₆ groups"}, {"frequency_cm-1": 464, "symmetry": "Bu (⊥ b)", "relative_intensity": 16, "raman_active": false, "kinetic_energy": "O 78%, Co 21%", "motion": "bends CoO₆ groups"}, {"frequency_cm-1": 486, "symmetry": "Ag", "relative_intensity": null, "raman_active": true, "kinetic_energy": "O 99%", "motion": "stretches Co–O antisymmetrically"}, {"frequency_cm-1": 507, "symmetry": "Ag", "relative_intensity": null, "raman_active": true, "kinetic_energy": "O 100%", "motion": "bends CoO₆ groups"}, {"frequency_cm-1": 507, "symmetry": "Bg", "relative_intensity": null, "raman_active": true, "kinetic_energy": "O 100%", "motion": "stretches Co–O antisymmetrically"}, {"frequency_cm-1": 515, "symmetry": "Au (∥ b)", "relative_intensity": 37, "raman_active": false, "kinetic_energy": "O 70%, Co 30%", "motion": "stretches Co–O antisymmetrically"}, {"frequency_cm-1": 523, "symmetry": "Bu (⊥ b)", "relative_intensity": 55, "raman_active": false, "kinetic_energy": "O 65%, Co 34%", "motion": "stretches Co–O antisymmetrically"}, {"frequency_cm-1": 529, "symmetry": "Bu (⊥ b)", "relative_intensity": 100, "raman_active": false, "kinetic_energy": "O 61%, Co 36%", "motion": "stretches Co–O antisymmetrically"}, {"frequency_cm-1": 543, "symmetry": "Au (∥ b)", "relative_intensity": 6, "raman_active": false, "kinetic_energy": "O 84%, Co 16%", "motion": "bends CoO₆ groups"}, {"frequency_cm-1": 550, "symmetry": "Bg", "relative_intensity": null, "raman_active": true, "kinetic_energy": "O 98%", "motion": "stretches Co–O antisymmetrically"}, {"frequency_cm-1": 552, "symmetry": "Ag", "relative_intensity": null, "raman_active": true, "kinetic_energy": "O 98%", "motion": "stretches Co–O antisymmetrically"}, {"frequency_cm-1": 575, "symmetry": "Au (∥ b)", "relative_intensity": 5, "raman_active": false, "kinetic_energy": "O 70%, Co 30%", "motion": "stretches Co–O antisymmetrically"}, {"frequency_cm-1": 576, "symmetry": "Bu (⊥ b)", "relative_intensity": 35, "raman_active": false, "kinetic_energy": "O 72%, Co 25%", "motion": "stretches Co–O antisymmetrically"}, {"frequency_cm-1": 583, "symmetry": "Au (∥ b)", "relative_intensity": 36, "raman_active": false, "kinetic_energy": "O 74%, Co 23%", "motion": "stretches Co–O antisymmetrically"}, {"frequency_cm-1": 630, "symmetry": "Bg", "relative_intensity": null, "raman_active": true, "kinetic_energy": "O 99%", "motion": "stretches Co–O symmetrically"}, {"frequency_cm-1": 642, "symmetry": "Ag", "relative_intensity": null, "raman_active": true, "kinetic_energy": "O 100%", "motion": "stretches Co–O symmetrically"}]}, "structure": {"cell": {"a": 8.734, "b": 9.015, "c": 6.344, "beta": 92.37}, "sites": [["Ca", "4e", 0, 0.1152, 0.25], ["Ca", "8f", 0.1832, 0.4322, 0.3848], ["Zn", "4e", 0, 0.7474, 0.25], ["Co", "4c", 0.25, 0.25, 0], ["O", "8f", 0.0677, 0.3517, 0.0486], ["O", "8f", 0.1301, 0.0852, 0.9197], ["O", "8f", 0.2294, 0.3152, 0.7141]], "relaxed_in": "r²SCAN+U (U = 2.3 eV on Co)", "starting_structure": "a guess, made by putting other elements into another crystal's structure, and relaxing or resizing it with learned potentials"}, "ground_state": {"method": "r²SCAN+U", "program": "dft", "energy_above_hull_meV_per_atom": 3, "magnetic_order": "antiferromagnetic"}, "notes_on_the_results": {"notes": ["The second strongest line, at 288 cm⁻¹, is 95% as strong as the strongest, so a small error could make them change places.", "The Born charges, as means over directions and each element's atoms, are 2.60 for Ca, 2.09 for Zn, 2.95 for Co and −2.14 for O. A line's dipole needn't follow from the mean Born charges, since their principal values run from 2.10 to 3.10 for Ca, from 1.31 to 3.61 for Zn, from 2.32 to 3.62 for Co and from −3.22 to −1.46 for O.", "The remaining notes are on the crystal's structure and ground state.", "The crystal's relaxation began in space group R-3c with 22 atoms in the primitive cell, and didn't keep that symmetry."]}, "run_times": {"this_property": ["r²SCAN+U finite-difference Γ-point phonons with their ground state (22 atoms, 54 k-points, spin-polarised): 30 min on 16 vCPUs (Intel Xeon).", "r²SCAN+U single point with Berry-phase polarisation, 34 runs (22 atoms, 5×5×5 k-mesh, spin-polarised): 51 s to 2.8 min each on 16 vCPUs (Intel Xeon), summing to 48 min.", "HSE06 single point (22 atoms, 16 k-points, spin-polarised): 17 min on 16 vCPUs (Intel Xeon).", "HSE06 DFPT permittivity and Born charges with their ground state (22 atoms, 16 k-points, further k-points of its own for the field's response, spin-polarised): 36 min on 16 vCPUs (Intel Xeon).", "Together these used 35 vCPU-hours."]}}